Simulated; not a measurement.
{"formula": "Ta6Nb5Pt", "space_group": "Immm", "property": "plasma frequency and Fermi velocity", "method": {"name": "r²SCAN", "program": "The DFT code and BoltzTraP2 26.3.1", "known_error": "In our tests on 28 metals, its plasma frequencies missed the measured ones by 13% in the median and were mostly too high, most of all in the magnets Fe and FeSn, at 1.7 and 2.6 times the measured."}, "notes": ["BoltzTraP2 interpolated the bands from 438 irreducible k-points. The sums over the Fermi surface are at 300 K, without spin–orbit coupling. The plasma frequency is Drude's, unscreened. All electrons are taken to have one mean free path λ, which isn't calculated. Correlations that make electrons heavier are left out."], "structure": {"cell": {"a": 4.686, "b": 6.552, "c": 13.8}, "sites": [["Ta", "4g", 0, 0.2483, 0], ["Ta", "8l", 0, 0.2519, 0.3326], ["Nb", "2b", 0, 0.5, 0.5], ["Nb", "4i", 0, 0, 0.1656], ["Nb", "4j", 0.5, 0, 0.3347], ["Pt", "2c", 0.5, 0.5, 0]], "relaxed_in": "r²SCAN", "starting_structure": "a calculated one from the Alexandria database"}, "values": {"plasma_frequency_eV": 5.47, "rms_fermi_velocity_1e5_m_per_s": 4.76, "resistivity_times_mean_free_path_1e-16_ohm_m2": 8.43, "lowest_plasma_frequency_eV": 4.83, "highest_plasma_frequency_eV": 6.57, "resistivity_times_mean_free_path_along_best_axis_1e-16_ohm_m2": 6.34, "resistivity_times_mean_free_path_along_worst_axis_1e-16_ohm_m2": 10.7}, "ground_state": {"method": "r²SCAN", "program": "dft", "energy_above_hull_meV_per_atom": 10, "magnetic_order": "none"}, "notes_on_the_results": {"notes": ["The plasma frequency is 6.57 eV along b, 4.83 along a and 4.83 along c, with a root mean square of 5.47. On their own k-mesh, these sums have 0.89 states per eV and atom at the Fermi level.", "The resistivity times λ is 6.34 × 10⁻¹⁶ Ω m² along b, 9.55 along c and 10.7 along a, with a harmonic mean of 8.43."]}, "run_times": {"this_property": ["r²SCAN single point with band energies, 5 runs (12 atoms, 192 k-points): from 9 s (bands at 66 k-points) to 28 s (bands at 320 k-points) on 16 vCPUs (AMD EPYC), summing to 1.8 min.", "BoltzTraP2, band interpolation and Boltzmann transport, 3 runs (12 atoms, 12 bands): from 5 s (66 irreducible k-points) to 11 s (438 irreducible k-points) on 4 vCPUs (Intel Xeon), summing to 22 s.", "Together these used 29 vCPU-minutes."]}}